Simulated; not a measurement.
{"formula": "Li2Pd3B", "space_group": "P4_332", "property": "relaxed structure and ground state", "method": {"name": "BLYP", "program": "dft", "in_general": "The crystal is relaxed with density functional theory in a plane-wave PAW code, using BLYP, a GGA functional, with spin. DFT starts from a learned potential's guess (PET-MAD or PET-OMat) where that lies near the starting structure, and from the starting structure too where the guess goes far. A few collinear magnetic orders are tried wherever a moment survives, and the relaxation keeps the starting symmetry unless such an order lowers it. All this is at 0 K, for perfectly ordered crystals, without zero-point energy, spin–orbit coupling, a Hubbard U or long-range dispersion forces."}, "structure": {"cell": {"a": 6.922}, "sites": [["Li", "8c", 0.4474, 0.4474, 0.4474], ["Pd", "12d", 0.125, 0.693, 0.557], ["B", "4a", 0.125, 0.125, 0.125]], "relaxed_in": "BLYP", "starting_structure": "a measured one from the Crystallography Open Database", "before_relaxation": {"space_group": "P4_332", "cell": {"a": 6.753}, "sites": [["Li", "8c", 0.4428, 0.4428, 0.4428], ["Pd", "12d", 0.125, 0.6958, 0.5542], ["B", "4a", 0.125, 0.125, 0.125]]}}, "values": {"volume_Å3_per_atom": 13.82, "density_g_per_cm3": 6.89, "formation_energy_eV_per_atom": -0.519, "band_gap_eV": 0.0, "magnetic_order": "none"}, "measured": ["Measured at an unlisted temperature: a = 6.753 Å (Eibenstein and Jung, Journal of Solid State Chemistry, 1997; COD 1511224). The relaxed volume is 7.7% larger. In the measured cell, the relaxed fractional coordinates put every atom within 0.06 Å of its measured place."], "notes_on_the_results": {"notes": ["Relaxed Li₂Pd₃B: space group P4_332, 24 atoms in the primitive cell, 13.82 Å³ per atom, 6.89 g/cm³", "Neighbours: Li has 3 Li at 2.64 Å and 9 Pd (3 at 2.78, 3 at 2.91 and 3 at 2.92 Å). Pd has 2 B at 2.19 Å (151° apart), 6 Li (2 at 2.78, 2 at 2.91 and 2 at 2.92 Å) and 4 Pd at 2.84 Å. B has 6 Pd at 2.19 Å.", "Formation energy: −0.519 eV per atom, from bcc Li (space group Im-3m), fcc Pd (space group Fm-3m, ferromagnetic in BLYP, unlike the real metal) and α-rhombohedral B (space group R-3m).", "Magnetism: no moments. No lower state came from starting with parallel or opposed spins.", "Band gap (BLYP): none, so it is a metal. The density of states at the Fermi level, averaged over about 0.1 eV, is 0.37 per eV per atom."]}, "run_times": {"this_calculation": ["BLYP single point, 8 runs (24 atoms): from 8 s (108 k-points, light settings) to 28 s (7×7×7 k-mesh) on 4 vCPUs (AMD EPYC), summing to 2.0 min.", "BLYP single point, 4 runs (spin-polarised, light settings): from 14 s (24 atoms, 5×5×5 k-mesh) to 40 s (48 atoms, 54 k-points) on 16 vCPUs (AMD EPYC), summing to 1.8 min.", "BLYP relaxation (24 atoms, 128 k-points, 4 steps): 8 s on 16 vCPUs (AMD EPYC).", "BLYP single point with band energies (24 atoms, 128 k-points, bands at 48 k-points): 9 s on 16 vCPUs (AMD EPYC).", "Together these used 42 vCPU-minutes."]}}